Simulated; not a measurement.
{"formula": "Gd11Ir3Br15", "space_group": "P6_3/m", "property": "magnetic ground state among collinear orders", "method": {"name": "r²SCAN+rVV10", "program": "dft", "known_error": "On compounds whose moments are Gd's in our tests, it told rightly whether a magnet has a net moment or is an antiferromagnet in 74 of 88, and gave a net moment to 14 of the 68 antiferromagnets. Its competing phases and elements may have used any of our builds. Put on one zero, their energies agreed within 0.13 meV per atom in nine of ten, but about one magnetic run in fifty ended in another state."}, "notes": ["The moments are spins alone, and a site's is that within a sphere whose radius is about 0.4 of its atom's shortest bond.", "A label such as Gd1 counts that element's sites, in the structure's order.", "The values with spin–orbit coupling rest on a further run, with no atom moved and the spins started along c. All the others leave it out.", "The ground state's band edges weren't searched for again with spin–orbit coupling, so its gap with that may be too wide. The ground state's two gaps alone don't show whether spin–orbit coupling has inverted the bands.", "With spin–orbit coupling a gap in r²SCAN+rVV10 is usually too narrow, unless the bands are inverted, so it needn't be nearer the real one than the gap without."], "caution": "Some of these results are doubtful; see the notes after them.", "values": {"magnetic_order": "antiferromagnetic", "kind_of_order_is_decided_in_this_method": false, "net_moment_μB_per_formula_unit": 0.0, "site_moments_μB": {"Gd1": [7.22, -7.22], "Gd2": [7.03, -7.03], "Gd3": [7.06, -7.06], "Ir": [0.13, -0.13]}, "with_spin_orbit": {"sizes_of_spin_moments_μB": {"Gd": {"from": 7.01, "to": 7.18}}}, "without_it_on_the_same_k_points": {"sizes_of_spin_moments_μB": {"Gd": {"from": 7.03, "to": 7.22}}}, "list_of_orders": [{"order": "the ground state's order (spins opposed in none of the Gd1–Gd3 pairs at 3.69 Å, all of the Gd2–Gd3 pairs at 3.95 Å, all of the Gd3–Gd3 pairs at 4.58 Å, all of the Gd2–Gd3 pairs at 6.05 Å and none of the Gd1–Gd2 pairs at 6.38 Å)", "energy_meV_per_magnetic_atom": -12.0}, {"order": "spins opposed in none of the Gd1–Gd3 pairs at 3.69 Å, all of the Gd2–Gd3 pairs at 3.95 Å, 2/3 of the Gd3–Gd3 pairs at 4.58 Å, 1/3 of the Gd2–Gd3 pairs at 6.05 Å and 1/3 of the Gd1–Gd2 pairs at 6.38 Å", "energy_meV_per_magnetic_atom": -11.9}, {"order": "spins opposed in none of the Gd1–Gd3 pairs at 3.69 Å, all of the Gd2–Gd3 pairs at 3.95 Å, none of the Gd3–Gd3 pairs at 4.58 Å, all of the Gd2–Gd3 pairs at 6.05 Å and all of the Gd1–Gd2 pairs at 6.38 Å", "energy_meV_per_magnetic_atom": -11.5}, {"order": "parallel spins", "energy_meV_per_magnetic_atom": 0}]}, "structure": {"cell": {"a": 12.729, "c": 12.734}, "sites": [["Gd", "4f", "1/3", "2/3", 0.0759], ["Gd", "6h", 0.0744, 0.4042, 0.25], ["Gd", "12i", 0.0437, 0.6629, 0.1057], ["Ir", "6h", 0.1964, 0.6618, 0.25], ["Br", "6h", 0.3085, 0.1938, 0.25], ["Br", "12i", 0.0808, 0.2726, 0.0667], ["Br", "12i", 0.13, 0.6024, 0.5934]], "relaxed_in": "r²SCAN+rVV10", "starting_structure": "a calculated one from the Open Quantum Materials Database"}, "ground_state": {"method": "r²SCAN+rVV10", "program": "dft", "energy_above_hull_meV_per_atom": 0}, "notes_on_the_results": {"notes": ["By their coarse meshes of k-points, the list's energies can be several meV off.", "The magnetic order is undecided, since the lowest states are too close to rank with confidence. One of them has a net moment of 38.0 μB per formula unit, and the values are for another. Spins are parallel out to 3.68 Å, and opposed in all of the Gd2–Gd3 pairs at 3.96 Å and in all of the Gd1–Gd2 pairs at 3.99 Å. The spins form alternating (001) layers, 2.0 to 2.3 Å apart. The pairs that Br bridges at over 140° are Gd–Br–Gd at 6.35 Å (166°), all parallel.", "This is the lowest state found from 81 collinear starts. The list's distances and energies, per Gd, are from rougher runs with fewer k-points, on the structure relaxed from parallel spins. With the two compared states relaxed and with the full k-points, this state lies 12.5 meV per Gd below parallel spins. The gap depends on the order: in r²SCAN+rVV10 and on the same k-points, another state, with a net moment of 38.0 μB per formula unit, has a gap that is 0.06 eV narrower. The list leaves out further states, from −5.7 up.", "In r²SCAN+rVV10, a gap as narrow as this crystal's is often half the real one, or less."]}}